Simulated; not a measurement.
{"material": "KNbO₃/K₀.₅Ag₀.₅TaO₃ on SrTiO₃(001)", "family": "junctions of perovskite oxides", "design": {"substrate": "SrTiO3", "face": "001", "first": "KNbO3", "second": "K0.5Ag0.5TaO3"}, "junction": "KNbO₃/K₀.₅Ag₀.₅TaO₃ on SrTiO₃(001)", "structure": "perovskite", "substrate": "SrTiO₃", "face": "(001)", "method": {"program": "dft", "version": "0.2.0 for most permittivities and relaxations of superlattices", "settings": "PAW at 520 eV. Each layer is relaxed in r²SCAN as a strained bulk crystal. Its band edges are those of a dielectric-dependent hybrid, which is PBE0 with its share of exact exchange set once to the inverse of the layer's electronic permittivity in r²SCAN. r²SCAN adds the shifts from a finer k-mesh and from spin–orbit coupling. The potentials at the atoms of an r²SCAN superlattice line up the two layers, whose middles are held while the interfaces relax, and the barriers are the mean of its two interfaces'."}, "check_against_measurements": {"summary": "The barrier for holes was compared with five measured junctions (Schafranek et al., 2011; Treske et al., 2015; Baniecki et al., 2017; Kim et al., 2019; Hoffmann et al., 2026), which are too few for a verdict. Two of the five are photoemission values that their authors think 0.3 and 0.4 eV too small, and two more junctions were left out since laboratories disagree. Its mean error was 0.58 eV in a value, more than the measured values' mean size of 0.34 eV, and 0.43 eV in a change between two junctions, which beats predicting no change (0.73 eV) only through one of the five. Two barriers calculated as 1.1 eV were measured as 0.16 and 0.30 eV, and one calculated as −0.54 eV as 0.15 eV. HSE06, which hadn't been chosen beforehand, did better on the same five, with 0.37 eV in a value and 0.16 eV in a change. The barrier for electrons did worse than predicting no change, with a mean error of 1.2 eV on six junctions, whose values were derived from valence offsets and gaps, or from tunnelling fits that their authors call underestimates (Kim et al., 2017 and 2019; Cho et al., 2021). Alloys and the gaps are unchecked.", "properties": {"barrier for holes": {"bar": "missed, with too few cases, an error in a change of 0.43 eV, against a bar of 0.35 and 0.73 for predicting no change, and an error in a value of 0.58 eV, against a bar of 0.17", "least_change_taken_as_resolved": "0.75 eV"}}, "failed": {"barrier for electrons": "an error in a change of 0.83 eV, against a bar of 0.13 and 0.27 for predicting no change"}}, "warnings": "An alloy is one small ordered cell, the interfaces are undoped, and the atoms don't vibrate. Whether a layer could be grown, or would relax its strain, separate or take another structure, is untested. Each bulk layer keeps a centre of inversion, so a ferroelectric is calculated unpolarised. The superlattice's free planes can polarise. In five junctions with a titanate, barring their moves in the plane changed the r²SCAN line-up by up to 0.05 eV. Relaxed in the DFT code's r²SCAN, eleven alloys' lattice constants lay from 0.1% below to 0.8% above the interpolated ones, so an alloy's strains can be out by that much. Two B cations in equal amounts are in rock-salt order, whose gap may be far from a random alloy's. The layers share an AO plane at one interface and a BO₂ plane at the other, and the barriers are the mean of the two. Those planes leave no charge even where the cations' valences differ, so any electron gas is left out.", "definitions": "The barrier for electrons is the second layer's conduction edge less the first's, and that for holes is the first's valence edge less the second's. Of the four methods, the last is the result, and the only one that the check against measurements speaks of. The substrate only sets the lattice in the plane. Strain is positive under tension, against a lattice that in an alloy is interpolated linearly between calculated ones.", "barriers_from_the_first_layer_into_the_second_eV": {"r²SCAN": {"electrons": 0.789, "holes": -0.374}, "HSE06": {"electrons": 0.862, "holes": -0.271}, "dielectric-dependent hybrid": {"electrons": 0.881, "holes": -0.25}, "that hybrid with spin–orbit coupling": {"electrons": 0.795, "holes": -0.282}}, "calculated_alignment": "staggered (type II)", "layers": [{"material": "KNbO₃", "is_an_ordered_model_of_an_alloy": false, "strains_along_the_cell_vectors_in_the_plane_percent": [-2.26, -2.26], "principal_strains_in_the_plane_percent": [-2.26, -2.26], "strain_along_the_growth_percent": 0.91, "mean_bonds_A": {"Nb–O": 1.974}, "mean_B_O_B_angles_degrees": {"in the plane": 179.7, "across the plane": 179.9}, "electronic_permittivity_r2scan": 5.63, "share_of_exact_exchange": 0.178, "orbitals_of_the_edges_r2scan": {"valence": {"O 2p": 0.999}, "conduction": {"Nb 4d": 1.0}}, "gap_eV": {"r²SCAN": 2.002, "HSE06": 2.894, "dielectric-dependent hybrid": 3.028, "that hybrid with spin–orbit coupling": 2.983}, "structure_before_relaxing_A": {"symbols": ["O", "O", "O", "O", "O", "O", "O", "O", "O", "O", "O", "O", "Nb", "Nb", "Nb", "Nb", "K", "K", "K", "K"], "cell": [[5.524, 0.0, 0.0], [0.0, 5.524, 0.0], [0.0, 0.0, 8.102603]], "positions": [[1.2429, 1.5191, -0.202594], [4.0049, 1.2429, 0.202594], [1.5191, 4.2811, -0.202594], [4.2811, 4.0049, 0.202594], [0.276161, 0.0, 2.025651], [2.485839, 2.762, 2.025651], [1.2429, 1.5191, 4.253895], [4.0049, 1.2429, 3.848708], [1.5191, 4.2811, 4.253895], [4.2811, 4.0049, 3.848708], [-0.276161, 0.0, 6.076952], [3.038161, 2.762, 6.076952], [0.0, 0.0, 0.0], [2.762, 2.762, 0.0], [0.0, 0.0, 4.051302], [2.762, 2.762, 4.051302], [2.762, 0.0, 2.025651], [0.0, 2.762, 2.025651], [2.762, 0.0, 6.076952], [0.0, 2.762, 6.076952]]}, "structure_after_relaxing_A": {"symbols": ["O", "O", "O", "O", "O", "O", "O", "O", "O", "O", "O", "O", "Nb", "Nb", "Nb", "Nb", "K", "K", "K", "K"], "cell": [[5.524, 0.0, 0.0], [0.0, 5.524, 0.0], [0.0, 0.0, 8.064634]], "positions": [[1.378053, 1.383935, 8.0637], [4.140053, 1.378065, 0.000934], [1.383947, 4.145935, 8.0637], [4.145947, 4.140065, 0.000934], [0.001094, 0.00026, 2.016159], [2.760906, 2.76226, 2.016159], [1.378053, 1.383935, 4.033251], [4.140053, 1.378065, 4.031383], [1.383947, 4.145935, 4.033251], [4.145947, 4.140065, 4.031383], [5.522906, -0.00026, 6.048476], [2.763094, 2.76174, 6.048476], [0.0, -0.0, 0.0], [2.762, 2.762, 0.0], [0.0, -0.0, 4.032317], [2.762, 2.762, 4.032317], [2.762119, 2.6e-05, 2.016159], [-0.000119, 2.762026, 2.016159], [2.761881, -2.6e-05, 6.048476], [0.000119, 2.761974, 6.048476]]}}, {"material": "K₀.₅Ag₀.₅TaO₃", "is_an_ordered_model_of_an_alloy": true, "strains_along_the_cell_vectors_in_the_plane_percent": [-1.32, -1.32], "principal_strains_in_the_plane_percent": [-1.32, -1.32], "strain_along_the_growth_percent": 0.89, "mean_bonds_A": {"Ta–O": 1.978}, "mean_B_O_B_angles_degrees": {"in the plane": 167.6, "across the plane": 170.4}, "electronic_permittivity_r2scan": 5.35, "share_of_exact_exchange": 0.187, "orbitals_of_the_edges_r2scan": {"valence": {"O 2p": 0.479, "Ag 4d": 0.52}, "conduction": {"O 2p": 0.009, "Ta 5d": 0.967, "Ag 4d": 0.023}}, "gap_eV": {"r²SCAN": 2.417, "HSE06": 3.485, "dielectric-dependent hybrid": 3.659, "that hybrid with spin–orbit coupling": 3.496}, "structure_before_relaxing_A": {"symbols": ["O", "O", "O", "O", "O", "O", "O", "O", "O", "O", "O", "O", "Ta", "Ta", "Ta", "Ta", "K", "Ag", "K", "Ag"], "cell": [[5.524, 0.0, 0.0], [0.0, 5.524, 0.0], [0.0, 0.0, 7.980465]], "positions": [[1.2429, 1.5191, -0.199506], [4.0049, 1.2429, 0.199506], [1.5191, 4.2811, -0.199506], [4.2811, 4.0049, 0.199506], [0.276208, 0.0, 1.995116], [2.485792, 2.762, 1.995116], [1.2429, 1.5191, 4.189738], [4.0049, 1.2429, 3.790727], [1.5191, 4.2811, 4.189738], [4.2811, 4.0049, 3.790727], [-0.276208, 0.0, 5.985349], [3.038208, 2.762, 5.985349], [0.0, 0.0, 0.0], [2.762, 2.762, 0.0], [0.0, 0.0, 3.990232], [2.762, 2.762, 3.990232], [2.762, 0.0, 1.995116], [0.0, 2.762, 1.995116], [2.762, 0.0, 5.985349], [0.0, 2.762, 5.985349]]}, "structure_after_relaxing_A": {"symbols": ["O", "O", "O", "O", "O", "O", "O", "O", "O", "O", "O", "O", "Ta", "Ta", "Ta", "Ta", "K", "Ag", "K", "Ag"], "cell": [[5.524, 0.0, 0.0], [0.0, 5.524, 0.0], [0.0, 0.0, 7.987172]], "positions": [[1.25953, 1.502472, 7.810759], [4.018122, 1.256121, 0.000107], [1.505878, 4.267879, 7.987065], [4.26447, 4.021528, 0.176414], [0.088741, 0.142979, 1.996793], [2.618862, 2.673316, 1.996793], [1.25953, 1.502472, 4.17], [4.018122, 1.256121, 3.993479], [1.505878, 4.267879, 3.993693], [4.26447, 4.021528, 3.817173], [5.435259, -0.142979, 5.990379], [2.905138, 2.850684, 5.990379], [0.0, 0.0, -0.0], [2.762, 2.762, -0.0], [0.0, 0.0, 3.993586], [2.762, 2.762, 3.993586], [2.783319, -0.021387, 1.996793], [0.015, 2.747021, 1.996793], [2.740681, 0.021387, 5.990379], [-0.015, 2.776979, 5.990379]]}}], "superlattice": {"thicknesses_A": {"K₀.₅Ag₀.₅TaO₃": 22.0, "KNbO₃": 26.2}, "atoms_held": [1, 3, 6, 8, 11, 14, 17, 20, 23, 26, 29, 31, 34, 36, 39, 42, 45, 48, 51, 53, 56, 59, 63, 66, 70, 73, 76, 79, 82, 85, 89, 92, 95, 98, 102, 105, 108, 111, 115, 118], "structure_before_relaxing_A": {"symbols": ["O", "O", "O", "O", "O", "O", "O", "O", "O", "O", "O", "O", "O", "O", "O", "O", "O", "O", "O", "O", "O", "O", "O", "O", "O", "O", "O", "O", "O", "O", "O", "O", "O", "Ta", "Ta", "Ta", "Ta", "Ta", "Ta", "Ta", "Ta", "Ta", "Ta", "Ta", "K", "K", "K", "Ag", "Ag", "Ag", "K", "K", "Ag", "Ag", "Ag", "O", "O", "O", "O", "O", "O", "O", "O", "O", "O", "O", "O", "O", "O", "O", "O", "O", "O", "O", "O", "O", "O", "O", "O", "O", "O", "O", "O", "O", "O", "O", "O", "O", "O", "O", "O", "O", "O", "O", "Nb", "Nb", "Nb", "Nb", "Nb", "Nb", "Nb", "Nb", "Nb", "Nb", "Nb", "Nb", "Nb", "K", "K", "K", "K", "K", "K", "K", "K", "K", "K", "K", "K", "K"], "cell": [[5.524, 0.0, 0.0], [0.0, 5.524, 0.0], [0.0, 0.0, 48.174784]], "positions": [[1.25953, 1.502472, 47.99837], [1.25953, 1.502472, 7.810759], [1.25953, 1.502472, 15.797931], [4.018122, 1.256121, 7.987279], [4.018122, 1.256121, 15.974451], [1.505878, 4.267879, 48.174676], [1.505878, 4.267879, 7.987065], [1.505878, 4.267879, 15.974237], [4.26447, 4.021528, 8.163586], [4.26447, 4.021528, 16.150758], [0.088741, 0.142979, 1.996793], [0.088741, 0.142979, 9.983965], [0.088741, 0.142979, 17.971137], [2.618862, 2.673316, 1.996793], [2.618862, 2.673316, 9.983965], [2.618862, 2.673316, 17.971137], [1.25953, 1.502472, 4.17], [1.25953, 1.502472, 12.157172], [1.25953, 1.502472, 20.144344], [4.018122, 1.256121, 3.993479], [4.018122, 1.256121, 11.980651], [4.018122, 1.256121, 19.967823], [1.505878, 4.267879, 3.993693], [1.505878, 4.267879, 11.980865], [1.505878, 4.267879, 19.968037], [4.26447, 4.021528, 3.817173], [4.26447, 4.021528, 11.804345], [4.26447, 4.021528, 19.791517], [5.435259, 5.381021, 5.990379], [5.435259, 5.381021, 13.977551], [2.905138, 2.850684, 5.990379], [2.905138, 2.850684, 13.977551], [2.905138, 2.850684, 21.964723], [0.0, 0.0, -0.0], [0.0, 0.0, 7.987172], [0.0, 0.0, 15.974344], [2.762, 2.762, 7.987172], [2.762, 2.762, 15.974344], [0.0, 0.0, 3.993586], [0.0, 0.0, 11.980758], [0.0, 0.0, 19.96793], [2.762, 2.762, 3.993586], [2.762, 2.762, 11.980758], [2.762, 2.762, 19.96793], [2.783319, 5.502613, 1.996793], [2.783319, 5.502613, 9.983965], [2.783319, 5.502613, 17.971137], [0.015, 2.747021, 1.996793], [0.015, 2.747021, 9.983965], [0.015, 2.747021, 17.971137], [2.740681, 0.021387, 5.990379], [2.740681, 0.021387, 13.977551], [5.509, 2.776979, 5.990379], [5.509, 2.776979, 13.977551], [5.509, 2.776979, 21.964723], [1.378053, 1.383935, 23.979947], [1.378053, 1.383935, 32.044581], [1.378053, 1.383935, 40.109215], [4.140053, 1.378065, 23.981815], [4.140053, 1.378065, 32.046449], [4.140053, 1.378065, 40.111083], [4.140053, 1.378065, 0.000934], [1.383947, 4.145935, 23.979947], [1.383947, 4.145935, 32.044581], [1.383947, 4.145935, 40.109215], [4.145947, 4.140065, 23.981815], [4.145947, 4.140065, 32.046449], [4.145947, 4.140065, 40.111083], [4.145947, 4.140065, 0.000934], [0.001094, 0.00026, 25.99704], [0.001094, 0.00026, 34.061674], [0.001094, 0.00026, 42.126308], [2.760906, 2.76226, 25.99704], [2.760906, 2.76226, 34.061674], [2.760906, 2.76226, 42.126308], [1.378053, 1.383935, 28.014132], [1.378053, 1.383935, 36.078766], [1.378053, 1.383935, 44.1434], [4.140053, 1.378065, 28.012264], [4.140053, 1.378065, 36.076898], [4.140053, 1.378065, 44.141532], [1.383947, 4.145935, 28.014132], [1.383947, 4.145935, 36.078766], [1.383947, 4.145935, 44.1434], [4.145947, 4.140065, 28.012264], [4.145947, 4.140065, 36.076898], [4.145947, 4.140065, 44.141532], [5.522906, 5.52374, 21.964723], [5.522906, 5.52374, 30.029357], [5.522906, 5.52374, 38.093991], [5.522906, 5.52374, 46.158625], [2.763094, 2.76174, 30.029357], [2.763094, 2.76174, 38.093991], [2.763094, 2.76174, 46.158625], [0.0, 0.0, 23.980881], [0.0, 0.0, 32.045515], [0.0, 0.0, 40.110149], [2.762, 2.762, 23.980881], [2.762, 2.762, 32.045515], [2.762, 2.762, 40.110149], [2.762, 2.762, -0.0], [0.0, 0.0, 28.013198], [0.0, 0.0, 36.077832], [0.0, 0.0, 44.142466], [2.762, 2.762, 28.013198], [2.762, 2.762, 36.077832], [2.762, 2.762, 44.142466], [2.762119, 2.6e-05, 25.99704], [2.762119, 2.6e-05, 34.061674], [2.762119, 2.6e-05, 42.126308], [5.523881, 2.762026, 25.99704], [5.523881, 2.762026, 34.061674], [5.523881, 2.762026, 42.126308], [2.761881, 5.523974, 21.964723], [2.761881, 5.523974, 30.029357], [2.761881, 5.523974, 38.093991], [2.761881, 5.523974, 46.158625], [0.000119, 2.761974, 30.029357], [0.000119, 2.761974, 38.093991], [0.000119, 2.761974, 46.158625]]}, "structure_after_relaxing_A": {"symbols": ["O", "O", "O", "O", "O", "O", "O", "O", "O", "O", "O", "O", "O", "O", "O", "O", "O", "O", "O", "O", "O", "O", "O", "O", "O", "O", "O", "O", "O", "O", "O", "O", "O", "Ta", "Ta", "Ta", "Ta", "Ta", "Ta", "Ta", "Ta", "Ta", "Ta", "Ta", "K", "K", "K", "Ag", "Ag", "Ag", "K", "K", "Ag", "Ag", "Ag", "O", "O", "O", "O", "O", "O", "O", "O", "O", "O", "O", "O", "O", "O", "O", "O", "O", "O", "O", "O", "O", "O", "O", "O", "O", "O", "O", "O", "O", "O", "O", "O", "O", "O", "O", "O", "O", "O", "O", "Nb", "Nb", "Nb", "Nb", "Nb", "Nb", "Nb", "Nb", "Nb", "Nb", "Nb", "Nb", "Nb", "K", "K", "K", "K", "K", "K", "K", "K", "K", "K", "K", "K", "K"], "cell": [[5.524, 0.0, 0.0], [0.0, 5.524, 0.0], [0.0, 0.0, 48.174784]], "positions": [[1.374344, 1.39361, 48.105694], [1.25953, 1.502472, 7.810759], [1.260089, 1.502396, 15.807438], [4.018122, 1.256121, 7.987279], [4.017888, 1.253947, 15.974044], [1.432158, 4.179741, 48.149312], [1.505878, 4.267879, 7.987065], [1.5085, 4.268601, 15.974353], [4.26447, 4.021528, 8.163586], [4.268664, 4.017957, 16.143892], [0.057165, 0.088227, 1.993577], [0.088741, 0.142979, 9.983965], [0.07816, 0.129321, 17.972726], [2.672552, 2.707078, 1.999951], [2.618862, 2.673316, 9.983965], [2.634842, 2.684447, 17.972966], [1.255688, 1.50618, 4.134129], [1.25953, 1.502472, 12.157172], [1.243076, 1.520145, 20.110985], [4.012324, 1.24332, 3.989148], [4.018122, 1.256121, 11.980651], [4.006563, 1.249024, 19.977182], [1.519424, 4.274739, 3.990377], [1.505878, 4.267879, 11.980865], [1.513992, 4.280837, 19.975436], [4.28254, 4.003904, 3.850269], [4.26447, 4.021528, 11.804345], [4.270053, 4.017023, 19.834355], [5.443413, 5.390179, 5.990101], [5.435259, 5.381021, 13.977551], [2.896651, 2.84277, 5.991939], [2.905138, 2.850684, 13.977551], [2.851582, 2.819929, 21.970527], [-0.0034, 0.001809, -0.009012], [0.0, 0.0, 7.987172], [-0.000371, -0.001038, 15.974724], [2.762, 2.762, 7.987172], [2.76333, 2.76267, 15.975336], [-0.004805, -0.002152, 3.992199], [0.0, 0.0, 11.980758], [0.00642, -0.002209, 19.971477], [2.762509, 2.766307, 3.994933], [2.762, 2.762, 11.980758], [2.76206, 2.754947, 19.973008], [2.775032, 5.510679, 1.969243], [2.783319, 5.502613, 9.983965], [2.784567, 5.502372, 17.974348], [0.006941, 2.747361, 1.990019], [0.015, 2.747021, 9.983965], [0.013428, 2.74811, 17.974388], [2.740496, 0.022141, 5.989569], [2.740681, 0.021387, 13.977551], [5.511014, 2.773721, 5.990322], [5.509, 2.776979, 13.977551], [5.50595, 2.758013, 21.975326], [1.277071, 1.496442, 23.885871], [1.378053, 1.383935, 32.044581], [1.410308, 1.367006, 40.106359], [4.08281, 1.349152, 24.001713], [4.140053, 1.378065, 32.046449], [4.174929, 1.39705, 40.110165], [4.11913, 1.34595, -0.022966], [1.448829, 4.239671, 24.007798], [1.383947, 4.145935, 32.044581], [1.411806, 4.159593, 40.109047], [4.161553, 4.13461, 24.037712], [4.145947, 4.140065, 32.046449], [4.172926, 4.130258, 40.113287], [4.203192, 4.086575, 0.066825], [0.022174, 0.023077, 25.995403], [0.001094, 0.00026, 34.061674], [0.006057, 0.004528, 42.127122], [2.735244, 2.736694, 25.993389], [2.760906, 2.76226, 34.061674], [2.757973, 2.757717, 42.122808], [1.402366, 1.343577, 28.028752], [1.378053, 1.383935, 36.078766], [1.354103, 1.393071, 44.156598], [4.133674, 1.354732, 28.013642], [4.140053, 1.378065, 36.076898], [4.117589, 1.369614, 44.138784], [1.359895, 4.105053, 28.013454], [1.383947, 4.145935, 36.078766], [1.348473, 4.125207, 44.139402], [4.152495, 4.115964, 27.992922], [4.145947, 4.140065, 36.076898], [4.11053, 4.162393, 44.12405], [5.47133, 5.438155, 21.97018], [5.519872, 5.516076, 30.029302], [5.522906, 5.52374, 38.093991], [5.502084, 5.502868, 46.160491], [2.766282, 2.762027, 30.028301], [2.763094, 2.76174, 38.093991], [2.781128, 2.782892, 46.151414], [0.007023, -0.055471, 23.977115], [0.0, 0.0, 32.045515], [-0.043028, -0.001714, 40.10626], [2.768656, 2.71567, 23.976949], [2.762, 2.762, 32.045515], [2.718218, 2.75967, 40.113035], [2.748646, 2.756634, -0.002347], [0.003963, 0.046143, 28.011234], [0.0, 0.0, 36.077832], [0.046261, -0.003689, 44.135569], [2.76199, 2.805052, 28.012089], [2.762, 2.762, 36.077832], [2.810672, 2.76111, 44.145305], [2.769058, -0.004428, 26.007964], [2.762119, 2.6e-05, 34.061674], [2.763743, -0.000545, 42.123475], [5.52148, 2.760847, 25.993304], [5.523881, 2.762026, 34.061674], [5.525196, 2.761157, 42.124564], [2.752834, 5.528721, 21.99948], [2.763316, 5.530405, 30.031778], [2.761881, 5.523974, 38.093991], [2.768872, 5.524316, 46.145744], [0.000226, 2.768942, 30.0307], [0.000119, 2.761974, 38.093991], [0.007817, 2.759887, 46.155259]]}}, "run_times": ["r²SCAN relaxation of a strained layer in the DFT code, 4 runs (20 atoms): 18 to 45 s each on 16 vCPUs (AMD EPYC).", "r²SCAN bands and permittivity of a strained layer in the DFT code, 2 runs (20 atoms): 104 to 114 s each on 16 vCPUs (AMD EPYC, Intel Xeon).", "r²SCAN, HSE06, dielectric-dependent hybrid and spin–orbit levels of a strained layer in the DFT code, 2 runs (20 atoms): 95 to 104 s each on 16 vCPUs (AMD EPYC).", "r²SCAN relaxation of the superlattice (120 atoms): 209 s on 16 vCPUs (AMD EPYC)."]}